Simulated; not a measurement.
{"step": "CHCCHCC* → CHCCH* + C2*", "face": "Mo(110)", "about": "Part of a network of reactions for the thermal atomic layer deposition of Mo on itself. The slab was cut from the crystal at rev-vdW-DF2's lattice (a = 3.149 Å), and is 6.7 Å thick, with its lowest 50% of atoms held. In rev-vdW-DF2's tests of this slab with Cl, CO and an adatom, a finer k-mesh than the energies' moved an energy of adsorption by up to 0.03 eV (1.5%), a wider cell (where the site was the same) by 0.02 eV (0.8%), and more held layers by 0.02 eV (0.9%), where the percentages are of those energies' mean size. ", "method": "Plane-wave PAW DFT in our DFT code. rev-vdW-DF2 made the structures and vibrations, from starts that learned potentials proposed, and r²SCAN+rVV10, optB88-vdW and RPBE are single points on those structures. optB88-vdW is close kin to rev-vdW-DF2, so their agreement shows little, and RPBE has no dispersion, so it binds large fragments too weakly. A star marks what is adsorbed. Each fragment is alone in its cell on a clean face, where a film that grows is crowded and rough. Energies are electronic, with no zero-point energy unless they say so. The slab is Mo64, with its lowest 32 atoms held, in a cell of 1.12 nm² by 22.5 Å, with a dipole correction. Its k-mesh is 2×2 shifted for structures and 3×3 for energies, which are extrapolated from a Gaussian smearing of 0.2 eV. Each energy had a search for lower electronic states. rev-vdW-DF2's also tested for a magnet, and the other methods have spin only where it found one. Wavenumbers are with the slab held still, so by the reduced mass the stretch of a bond to one of its atoms is too low, by up to about half where that atom is much the lighter. Reactants and products are each at their lowest found, and apart, from runs that aren't among those timed here. Atoms count as bonded within 1.22 times the sum of their covalent radii plus 0.1 Å, and hollows of different stacking aren't told apart.", "search": "The learned potential PET-MAD began 18 scans and 40 guesses with the bonds half made, and refined the lowest, which it also tried at 24 other places. Another learned potential climbed from 32 copies of the lowest tops. DFT tried 1 of the lowest paths, and a lower one may exist. Moves between sites and conformers are taken to be faster than the step. One calculator jumped between all these structures, which is the likely cause of any warning on its trajectory's energy.", "known_errors": ["Against 15 barriers of small molecules on Ru, Rh, Ir and NiAl, derived from measurements (three are those of functionals that match molecular beams, one of them RPBE), the mean absolute error was 0.41 eV (46% of the mean size) in rev-vdW-DF2, 0.50 (55%) in r²SCAN+rVV10, 0.35 (39%) in optB88-vdW and 0.16 (18%) in RPBE. On average rev-vdW-DF2 put the 7 from the gas 0.56 eV (77%) too low, the 5 splittings on the surface 0.29 eV (31%) too low and the 3 recombinations 0.28 eV (22%) too high. In rev-vdW-DF2, 29 differences between them of over 0.2 eV (0.87 on average) were 58% off, and 86% had the right sign. So rev-vdW-DF2 missed our pass mark (0.2 eV and 25%, with differences under 50% off and 85% right in sign). RPBE met it. Trends between faces are barely tested. No measured case had a halogen, a precursor or a large ligand, or was on Mo or a silicide.", "A random 162 steps were searched again on PET-MAD alone, about three times as hard and from another seed. In rev-vdW-DF2 its top was over 0.1 eV lower (about 14% of a typical barrier) in 24, and that much higher in 11. Only 10 of the lower ones were converged saddles that lead to the products, and those were at most 0.5 eV lower.", "As a test of the program alone, VASP made r²SCAN+rVV10 single points on the same structures for 1099 steps of smaller fragments without spin. Its barriers differed from our DFT code's by a mean 0.004 eV (0.6% of their mean size), and by at most 0.03."], "outcome": "The top is a saddle that was converged on DFT's forces, with a negative curvature along its mode. DFT relaxations from its two sides gave the structures before and after it. Those could stop at 0.05 eV/Å, so either may be a shelf and no true minimum.", "top_above_the_reactants_eV": {"rev-vdW-DF2": 0.92, "r²SCAN+rVV10": 0.87, "optB88-vdW": 0.97, "RPBE": 1.02, "range": "0.15 eV, 16% of their mean size (0.10 eV without RPBE)"}, "reaction_energy_eV": {"rev-vdW-DF2": -0.47, "r²SCAN+rVV10": -0.61, "optB88-vdW": -0.46, "RPBE": -0.43, "range": "0.18 eV, 37% of their mean size (0.15 eV without RPBE)", "signs": "agree"}, "rates": {"about": "By transition-state theory, at kT/h over the highest in free energy of the top and the two sides, with no tunnelling, diffusion or count of equivalent paths. Where two fragments meet, a constant is per site, and is to be multiplied by both coverages. The adsorbate's atoms vibrate harmonically on a rigid slab, with imaginary modes and those under 50 cm⁻¹ raised to that, which understates the entropy of what is loosely bound.", "°C": [200, 300, 400], "forward": {"rev-vdW-DF2_zero_point_change_to_the_top_eV": -0.07, "rev-vdW-DF2_prefactor_over_the_top_at_300_°C_per_s": "5.9e+12", "log10_rate_constant_per_s": {"rev-vdW-DF2": [3.7, 5.3, 6.5], "r²SCAN+rVV10": [4.2, 5.7, 6.8], "optB88-vdW": [3.2, 4.9, 6.1], "RPBE": [2.7, 4.5, 5.7], "range": [1.5, 1.2, 1.1], "range_without_RPBE": [1.0, 0.8, 0.7]}}, "backward": {"rev-vdW-DF2_zero_point_change_to_the_top_eV": -0.02, "rev-vdW-DF2_prefactor_over_the_top_at_300_°C_per_s": "8.6e+12", "log10_rate_constant_per_s": {"rev-vdW-DF2": [-1.6, 0.9, 2.8], "r²SCAN+rVV10": [-2.6, 0.1, 2.1], "optB88-vdW": [-2.0, 0.6, 2.5], "RPBE": [-2.2, 0.5, 2.3], "range": [1.0, 0.8, 0.7], "range_without_RPBE": [1.0, 0.8, 0.7]}}}, "in_rev-vdW-DF2": {"apart": {"CHCCHCC*": "C to 3 Mo (×4); C to 1 Mo", "CHCCH*": "C to 3 Mo (×3)", "C2*": "C to 3 Mo (×2)"}, "along_the_path": {"before": {"eV_against_the_top_on_the_structures_mesh": -0.74, "parting_C2–C3_Å": 1.46, "bonded": "C to 3 Mo (×4); C to 2 Mo"}, "top": {"eV_against_the_top_on_the_structures_mesh": 0.0, "parting_C2–C3_Å": 2.06, "bonded": "C to 3 Mo (×5)"}, "after": {"eV_against_the_top_on_the_structures_mesh": -0.09, "parting_C2–C3_Å": 2.42, "bonded": "C to 3 Mo (×5)"}}, "at_the_top": {"bonds_to_the_slab_Å": {"C1–Mo(s)": [2.07, 2.21, 2.22], "C2–Mo(s)": [2.12, 2.19, 2.34], "C3–Mo(s)": [2.25, 2.29, 2.38], "C5–Mo(s)": [2.11, 2.15, 2.28], "C6–Mo(s)": [2.23, 2.26, 2.26]}, "own_bonds_Å": {"C1–C2": 1.35, "C3–H4": 1.1, "C3–C5": 1.45, "C5–C6": 1.46, "C6–H7": 1.1}, "bader_charge_e": -2.78, "bader_charges_e": {"C1": -0.71, "C2": -0.61, "C3": -0.41, "H4": 0.09, "C5": -0.59, "C6": -0.61, "H7": 0.07}, "work_function_eV": {"clean": 4.84, "with_it": 4.63}, "d_band_centre_of_the_bonded_atoms_when_clean_eV": -0.21, "largest_move_of_a_slab_atom_Å": 0.25, "wavenumbers_cm-1": "126i 277 286 331 371 390 413 428 453 466 518 531 688 785 834 918 1049 1162 1338 2956 3000", "structure_Å": "C1 0.00 0.00 1.41; C2 1.14 -0.72 1.49; C3 0.80 -2.75 1.67; H4 0.45 -2.60 2.70; C5 1.89 -3.67 1.42; C6 1.92 -5.13 1.54; H7 1.86 -5.58 2.55; Mo(s) -1.33 0.91 0.11; Mo(s) -0.45 -1.73 0.10; Mo(s) 1.50 0.86 0.02; Mo(s) 2.45 -1.81 0.22; Mo(s) 0.42 -4.32 0.05; Mo(s) 3.40 -4.38 0.06; Mo(s) 1.51 -6.81 0.09"}}, "run_times": ["a search for a fragment's poses with the learned potential PET-MAD (71 atoms): 135 s on 16 vCPUs (AMD EPYC).", "a search for a step's saddles with the learned potential PET-MAD (71 atoms): 226 s on 16 vCPUs (AMD EPYC).", "rev-vdW-DF2 search for a saddle and its ends in our DFT code, with the learned potential PET-MAD choosing the steps (71 atoms): 209 s on 16 vCPUs (AMD EPYC).", "rev-vdW-DF2 relaxation of a slab in our DFT code (64 atoms): 29 s on 16 vCPUs (AMD EPYC).", "rev-vdW-DF2 single point on a slab in our DFT code, with a search for lower electronic states, 3 runs (64 to 71 atoms): 19 to 242 s each on 16 vCPUs (AMD EPYC).", "r²SCAN+rVV10 single point on a slab in our DFT code, with a search for lower electronic states, 2 runs (64 to 71 atoms): 123 to 168 s each on 16 vCPUs (AMD EPYC).", "optB88-vdW single point on a slab in our DFT code, with a search for lower electronic states, 2 runs (64 to 71 atoms): 37 to 42 s each on 16 vCPUs (AMD EPYC).", "RPBE single point on a slab in our DFT code, with a search for lower electronic states, 2 runs (64 to 71 atoms): 32 to 35 s each on 16 vCPUs (AMD EPYC).", "searches for saddles and their ends with a learned potential, and not DFT (71 atoms): 15 s on one shared H100.", "rev-vdW-DF2 force constants of an adsorbate by finite differences in our DFT code, 2 runs (71 atoms): 212 to 333 s each on 16 vCPUs (AMD EPYC)."]}